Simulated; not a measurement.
{"title": "Pt dissolved in Ni₃Si", "series": ["Guests in Ni₃Si, between the sites", "Guests in Ni₃Si, on the Ni site", "Guests in Ni₃Si, on the Si site", "Pt in silicides, between the sites", "Pt in silicides, on a metal's site", "Pt in silicides, on a non-metal's site"], "method": "Plane-wave PAW DFT in our DFT code, in a neutral periodic cell of the ideal crystal, of fixed size, at 0 K, with no zero-point energy or spin–orbit coupling. The learned potential PET-MAD-S 1.6 proposed starting structures, and gives none of the values. r²SCAN relaxed them with quicker settings: a 2×2×2 k-mesh, a smearing of 0.2 eV, coarser grids, larger cores for a host's late metals, and plane waves that fade out around 390 eV. r²SCAN's energies are single points at those structures, on a 7×7×7 mesh (interpolated from a coarser one) with that cutoff at 570 eV and a search for lower electronic and magnetic states, and are extrapolated from a smearing of 0.1 eV to none. PBEsol, RPBE and optB86b-vdW gave single points on the coarse mesh, with spin only where r²SCAN has moments and with those structures stretched to each one's own lattice, and take r²SCAN's correction for the mesh.", "definitions": "A solution energy is that of putting one guest atom in the crystal, and is positive where that costs energy. The guest comes from face-centred cubic Pt. A removed host atom goes to a reservoir at either of two limits. Each is where the host meets that pure element (face-centred cubic Ni; diamond-cubic Si) or, if that comes first, where the other element's vacancies cost nothing. Each method has its own limits, which are named as in r²SCAN. These are outer bounds, which ignore antisites, the host's other compounds and any that the guest would form. A relaxation volume is by how much the defect would swell a free crystal, from the cell's pressure. The strain energy is roughly what that swelling would take off the solution energy, and hasn't been taken off. A route's highest saddle includes the making of any vacancy, and so is its activation energy in equilibrium, along its easiest direction. Routes and sites that aren't listed aren't compared, and may be lower.", "known_errors": "These solution energies haven't been checked against measurements. Interstitials' barriers in compounds haven't been checked against measurements. In compounds, activation energies were on average 51% off the measured ones, and 9 of 10 were too high. That misses our mark for the values. In tests, a final mesh 1.6 times as dense moved 9 solution energies by 0.03 eV on average (0.9% of their size, and 0.06 eV at most). Cells of twice the size moved 15 solution energies by 0.05 eV on average (1.4% of their size, and 0.19 eV at most). VASP in our DFT code's place moved 9 solution energies by 0.01 eV on average (0.3% of their size, and 0.03 eV at most).", "doubts": ["Some of these results are doubtful; see the notes after them."], "host": {"name": "Ni₃Si", "structure": "Cu₃Au type", "space_group": "Pm-3m (221)", "r²SCAN lattice constants, Å": [3.464, 3.464, 3.464], "r²SCAN bulk modulus, GPa": 240, "supercell": "108 sites, at least 10.39 Å from their images", "formation energy, eV per atom": {"r²SCAN": -0.43, "PBEsol": -0.53, "RPBE": -0.43, "optB86b-vdW": -0.45}, "r²SCAN mean Bader charges, e": {"Ni": -0.16, "Si": 0.47}, "r²SCAN chemical potentials, in eV from the pure elements'": {"Ni-rich": {"Ni": 0.0, "Si": -1.74}, "Si-rich": {"Ni": -0.58, "Si": 0.0}}}, "sites": {"on the Ni site": {"solution energy, eV": {"against pure Ni": {"r²SCAN": 0.17, "PBEsol": 0.23, "RPBE": 0.12, "optB86b-vdW": 0.2}, "Ni-rich": {"r²SCAN": 0.17, "PBEsol": 0.23, "RPBE": 0.12, "optB86b-vdW": 0.2}, "Si-rich": {"r²SCAN": -0.41, "PBEsol": -0.48, "RPBE": -0.45, "optB86b-vdW": -0.4}}, "agreement": "r²SCAN, PBEsol, RPBE and optB86b-vdW put its value against pure Ni from 0.12 to 0.23 eV, a spread of 65% of r²SCAN's value.", "in r²SCAN": {"guest's nearest atoms' distances, Å": {"Si": [2.52, 2.52, 2.52, 2.52], "Ni": [2.52, 2.52, 2.52, 2.52, 2.52, 2.52, 2.52, 2.52]}, "guest's Bader charge, e": -1.09, "guest's Bader volume, Å³": 16.5, "guest's moment, μB": 0.01, "relaxation volume, Å³": 6.4, "those distances in the perfect crystal, Å": {"Si": [2.45, 2.45, 2.45, 2.45], "Ni": [2.45, 2.45, 2.45, 2.45, 2.45, 2.45, 2.45, 2.45]}, "guest's distance from the site, Å": 0.0, "largest move of a host atom, Å": 0.08, "strain energy of the fixed cell, eV": 0.03, "atoms around the guest (x y z from it, Å)": "Si 1.78 -1.78 0.00; Si -1.78 -1.78 0.00; Si 1.78 1.78 0.00; Si -1.78 1.78 0.00; Ni 0.00 -1.76 -1.80; Ni -1.76 0.00 -1.80; Ni 1.76 0.00 1.80; Ni 0.00 -1.76 1.80; Ni -1.76 0.00 1.80; Ni 0.00 1.76 -1.80; Ni 1.76 0.00 -1.80; Ni 0.00 1.76 1.80; Ni 0.00 -3.44 0.00; Ni 3.44 0.00 0.00; Ni -3.44 0.00 0.00; Ni 0.00 3.44 0.00; Ni 0.00 0.00 -3.50; Ni 0.00 0.00 3.50"}}, "on the Si site": {"solution energy, eV": {"against pure Si": {"r²SCAN": 2.65, "PBEsol": 2.89, "RPBE": 2.39, "optB86b-vdW": 2.52}, "Ni-rich": {"r²SCAN": 0.91, "PBEsol": 0.77, "RPBE": 0.69, "optB86b-vdW": 0.71}, "Si-rich": {"r²SCAN": 2.65, "PBEsol": 2.89, "RPBE": 2.39, "optB86b-vdW": 2.52}}, "agreement": "r²SCAN, PBEsol, RPBE and optB86b-vdW put its value against pure Si from 2.39 to 2.89 eV, a spread of 19% of r²SCAN's value.", "in r²SCAN": {"guest's nearest atoms' distances, Å": {"Ni": [2.52, 2.52, 2.52, 2.52, 2.52, 2.52, 2.52, 2.52, 2.52, 2.52, 2.52, 2.52]}, "guest's Bader charge, e": -0.62, "guest's Bader volume, Å³": 15.6, "guest's moment, μB": 0.3, "relaxation volume, Å³": 6.9, "those distances in the perfect crystal, Å": {"Ni": [2.45, 2.45, 2.45, 2.45, 2.45, 2.45, 2.45, 2.45, 2.45, 2.45, 2.45, 2.45]}, "guest's distance from the site, Å": 0.0, "largest move of a host atom, Å": 0.07, "strain energy of the fixed cell, eV": 0.03, "atoms around the guest (x y z from it, Å)": "Ni 0.00 -1.78 1.78; Ni -1.78 0.00 1.78; Ni 1.78 0.00 1.78; Ni 1.78 -1.78 0.00; Ni 0.00 -1.78 -1.78; Ni -1.78 -1.78 0.00; Ni 1.78 0.00 -1.78; Ni 0.00 1.78 1.78; Ni -1.78 0.00 -1.78; Ni -1.78 1.78 0.00; Ni 0.00 1.78 -1.78; Ni 1.78 1.78 0.00; Si 0.00 -3.45 0.00; Si -3.45 0.00 0.00; Si 0.00 0.00 3.45; Si 3.45 0.00 0.00; Si 0.00 0.00 -3.45; Si 0.00 3.46 0.00"}}, "added, as an interstitial": {"solution energy, eV": {"r²SCAN": 3.68, "PBEsol": 3.66, "RPBE": 3.11, "optB86b-vdW": 3.31}, "agreement": "r²SCAN, PBEsol, RPBE and optB86b-vdW put it from 3.11 to 3.68 eV, a spread of 15% of r²SCAN's value.", "in r²SCAN": {"form": "The guest is on a site of Ni, 0.07 Å from its centre. Empty or shared site: Ni (2.4 Å from the guest). An atom of Ni (2.6 Å from the guest) lies off the sites, 2.04 Å from an atom of Ni. An atom of Ni (2.6 Å from the guest) lies off the sites, 2.04 Å from an atom of Ni.", "guest's nearest atoms' distances, Å": {"Ni": [2.55, 2.55, 2.55, 2.56, 2.56, 2.56, 2.56, 2.61, 2.61], "Si": [2.55, 2.55, 2.58, 2.58]}, "guest's Bader charge, e": -0.84, "guest's Bader volume, Å³": 16.2, "guest's moment, μB": 0.02, "relaxation volume, Å³": 24.3, "atoms around the guest (x y z from it, Å)": "Ni 0.00 1.85 1.75; Ni 0.00 -1.73 -1.87; Si -1.78 1.83 -0.07; Si 1.78 1.83 -0.07; Ni 0.00 1.78 -1.83; Ni 1.76 0.03 -1.85; Ni -1.76 0.03 -1.85; Ni 1.86 0.33 1.73; Ni -1.86 0.33 1.73; Si -1.87 -1.74 -0.30; Si 1.87 -1.74 -0.30; Ni -1.02 -1.71 1.69; Ni 1.02 -1.71 1.69; Ni 0.00 -0.03 3.38; Ni 0.00 -3.38 -0.01; Ni 0.00 3.47 -0.05; Ni -3.48 0.05 -0.07; Ni 3.48 0.05 -0.07", "strain energy of the fixed cell, eV": 0.39}}}, "compared": {"Ni-rich": {"lowest of these sites": {"r²SCAN": "Ni site", "PBEsol": "Ni site", "RPBE": "Ni site", "optB86b-vdW": "Ni site"}, "each route's highest saddle over the guest on its lowest site, eV": {"as an interstitial": {"r²SCAN": 5.04, "PBEsol": 4.98, "RPBE": 4.21, "optB86b-vdW": 4.49}, "by Ni vacancies": {"r²SCAN": 2.57, "PBEsol": 2.76, "RPBE": 2.32, "optB86b-vdW": 2.5}}, "lowest of these routes": {"r²SCAN": "by Ni vacancies", "PBEsol": "by Ni vacancies", "RPBE": "by Ni vacancies", "optB86b-vdW": "by Ni vacancies"}}, "Si-rich": {"lowest of these sites": {"r²SCAN": "Ni site", "PBEsol": "Ni site", "RPBE": "Ni site", "optB86b-vdW": "Ni site"}, "each route's highest saddle over the guest on its lowest site, eV": {"as an interstitial": {"r²SCAN": 5.62, "PBEsol": 5.68, "RPBE": 4.78, "optB86b-vdW": 5.09}, "by Ni vacancies": {"r²SCAN": 1.99, "PBEsol": 2.05, "RPBE": 1.75, "optB86b-vdW": 1.9}}, "lowest of these routes": {"r²SCAN": "by Ni vacancies", "PBEsol": "by Ni vacancies", "RPBE": "by Ni vacancies", "optB86b-vdW": "by Ni vacancies"}}}, "notes_on_the_results": {"doubts": ["The route by Ni vacancies has doubts, which its own record lists."]}, "run_times": ["r²SCAN relaxation of the perfect supercell, in our DFT code (108 atoms): 38 s on 16 vCPUs (AMD EPYC).", "r²SCAN single points at the full cutoff, on the fine mesh with a search for lower electronic states, and on the coarse mesh, in our DFT code, 6 runs (108 to 109 atoms): 76 to 108 s each on one H100.", "single points in PBEsol, RPBE, optB86b-vdW, in our DFT code, 4 runs (108 to 109 atoms): 26 to 76 s each on one H100.", "relaxations of a reference crystal or molecule in each functional, in our DFT code, 8 runs (1 to 8 atoms): 9 to 31 s each on 8 vCPUs (AMD EPYC, AMD EPYC 9755).", "a search for single sites' forms with the learned potential PET-MAD-S 1.6, which only proposes structures, 2 runs (108 atoms): 59 to 99 s each on 4 vCPUs (AMD EPYC, Intel Xeon).", "r²SCAN relaxations of one site, in our DFT code, 2 runs (108 atoms): 47 to 49 s each on 8 vCPUs (AMD EPYC 9755).", "a search for forms and paths with the learned potential PET-MAD-S 1.6, which only proposes structures (109 atoms): 7,941 s on 8 vCPUs (AMD EPYC).", "a stretch of the search for the lowest path, which is many r²SCAN relaxations and elastic bands, in our DFT code (109 atoms): 315 s on one H100."]}